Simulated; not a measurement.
{"formula": "CaBi2O4", "space_group": "Pnma", "property": "Bader charges", "method": {"name": "r²SCAN, with Bader's analysis of the density", "program": "our DFT code", "known_error": "In our tests on over 100 crystals, our DFT code's and VASP's mean charges of an element differed by 0.01 e in the median, and by about 0.3 e at most, in perchlorates, where our DFT code's match a calculation with all the electrons."}, "notes": ["Sites are numbered by element in the order of the structure's list, and are given only where an element's atoms differ by 0.05 e or more.", "A Bader charge is not an oxidation state: in a salt it's usually smaller, and in an alloy it also counts how the atoms share the space.", "Our own script averages the atoms' charges, and gives any maximum of the density on a bond between two like atoms of a non-metal or metalloid to those atoms.", "The values leave out spin–orbit coupling.", "The remaining notes are on the crystal's structure and ground state.", "With spin–orbit coupling a gap in r²SCAN is usually too narrow, so it needn't be nearer the real one than the gap without."], "values": {"mean_charges_e": {"Ca": 1.6, "Bi": 1.83, "O": -1.32}, "charges_of_unlike_sites_e": {"O1": -1.36, "O2": -1.31, "O3": -1.3, "O4": -1.29}, "mean_basin_volumes_Å3": {"Ca": 12.2, "Bi": 18.0, "O": 14.4}}, "structure": {"cell": {"a": 10.304, "b": 3.409, "c": 12.03}, "sites": [["Ca", "4c", 0.2467, 0.25, 0.1382], ["Bi", "4c", 0.4086, 0.25, 0.3838], ["Bi", "4c", 0.418, 0.25, 0.8875], ["O", "4c", 0.1875, 0.25, 0.5066], ["O", "4c", 0.2524, 0.25, 0.782], ["O", "4c", 0.449, 0.25, 0.5929], ["O", "4c", 0.4772, 0.25, 0.2062]], "relaxed_in": "r²SCAN", "starting_structure": "a calculated one from the Alexandria database"}, "ground_state": {"method": "r²SCAN", "program": "our DFT code", "energy_above_hull_meV_per_atom": 114, "magnetic_order": "none"}, "notes_on_the_results": {"notes": ["The remaining notes are on the crystal's structure and ground state.", "The crystal lies 114 meV per atom above another structure of this formula, one from the Materials Project in space group C2/c.", "Without spin–orbit coupling, a wide gap in r²SCAN of an oxide of Bi is typically within about 10% of the measured edge of absorption."]}, "run_times": {"this_property": ["Our DFT code, r²SCAN single point with Bader charges (28 atoms, 108 k-points): 21 s on 16 vCPUs (Intel Xeon)."]}}